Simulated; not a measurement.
{"formula": "Hf2N", "space_group": "Pnnm", "property": "surface energy and work function", "of": {"face": "(1 1 0)", "termination": "Hf, with Hf at 1.34 Å and 2 N at 1.54 Å beneath it as cut"}, "method": {"name": "r²SCAN on a slab", "program": "dft", "known_error": "In our r²SCAN tests, work functions were 0.2 eV too low on average and up to 0.7 (37 faces of 16 crystals), and five elements' mean surface energies within 21% of measurement; compounds' are untested."}, "notes": ["The surface stress is rough: in our test on one face of a metal, it went from 0.8 to 1.9 N/m with the mesh and the thickness.", "The cut breaks 41.0 Hf–Hf (3.16 to 3.40 Å) and 8.2 Hf–N (2.25 Å) bonds per nm², for the two new faces together.", "The slab is bare and stoichiometric. A learned potential (PET-OMat) chose its cut and starting positions, from which r²SCAN relaxed it. A reconstruction may have been missed, and no other thickness was tried.", "The values leave out spin–orbit coupling."], "structure": {"cell": {"a": 5.185, "b": 5.489, "c": 3.229}, "sites": [["Hf", "4g", 0.2689, 0.3227, 0], ["N", "2a", 0, 0, 0]], "relaxed_in": "r²SCAN", "starting_structure": "a calculated one from the Open Quantum Materials Database", "slab": {"atoms": 24, "thickness_A": 15.1, "surface_cell": {"a": 3.23, "b": 7.55, "gamma": 90.0}}}, "values": {"surface_energy_J_per_m2": 2.4, "work_function_eV": 3.57, "tensile_surface_stress_averaged_over_directions_N_per_m": 1.5, "outer_atoms_move_out_from_slab_middle_A": {"Hf": -0.16}}, "ground_state": {"method": "r²SCAN", "program": "dft", "energy_above_hull_meV_per_atom": 5, "magnetic_order": "none"}, "run_times": {"this_property": ["The learned potential PET-OMat, first guess at the structure, which DFT may not use (6 atoms): 13 s on 4 vCPUs (AMD EPYC).", "The learned potential PET-OMat, screening and relaxations of candidate slabs, 4 runs (at most 112 atoms): from 25 s (1 face) to 3.1 min (14 faces) on 16 vCPUs, summing to 5.1 min.", "r²SCAN relaxation in a fixed cell, 5 runs (cell with vacuum): from 29 s (18 atoms, 84 k-points, 6 steps) to 70 s (36 atoms, 42 k-points, 7 steps) on 16 vCPUs, summing to 3.5 min.", "r²SCAN single point, 10 runs: from 10 s (12 atoms, 1,053 k-points) to 2.1 min (36 atoms, 81 k-points, cell with vacuum) on 16 vCPUs, summing to 7.6 min.", "Together these used 4.3 vCPU-hours.", "These runs were for 5 cuts of its faces together."]}}